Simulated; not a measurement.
{"formula": "Nb5Ir4Au", "space_group": "P4/mmm", "property": "orbital make-up of the electronic states", "method": {"name": "r²SCAN, with Löwdin's projections of the states", "program": "our DFT code", "known_error": "In our tests on 61 crystals, our DFT code and VASP agreed within 0.05 eV on a centre and 1 point on a share nine times in ten, but another choice of orbitals often changes a share by 10 to 60% of itself, and typically moves a centre by 0.1 eV, or by 0.3 for an early metal's d and 0.7 for a metal's p."}, "notes": ["Our DFT code projects the states on free atoms' orbitals, made orthogonal by Löwdin's method, and our own script averages over energy, so counts and shares are approximate.", "A shell's centre is the mean energy of the middle 80% of its filled states, over all its element's atoms, and its marks are the means around their 10% and 90% points. Its count includes its share of the bonds, so a formally empty shell has one too.", "Energies are from the Fermi level, and states are counted down to −12 eV, or −17 for Nb 4d. A shell may have gaps between its marks, so its centre is a mean and needn't be a level. Weight in a distant band can pull a mark far out, and the centre too.", "Densities of states are of both spins, and are converged to about 5%, except beside narrow peaks and in dips. Those at the Fermi level are averaged over about 0.1 eV, so beside a steep edge they take in its tail.", "The rest of the states lies in shells that aren't named, such as most elements' outer s, or in no orbital, as between the atoms. Most metals' empty p shells aren't projected on, so their neighbours' counts and shares take in part of that weight.", "These states are calculated without spin–orbit coupling, which would split Au 5d and Ir 5d."], "values": {"filled_shells": {"Nb 4d": {"electrons_per_atom": 4.2, "centre_eV": -2.6, "lower_mark_eV": -5.6, "upper_mark_eV": -0.4}, "Ir 5d": {"electrons_per_atom": 7.9, "centre_eV": -3.27, "lower_mark_eV": -5.2, "upper_mark_eV": -1.1}, "Au 5d": {"electrons_per_atom": 9.5, "centre_eV": -5.33, "lower_mark_eV": -6.6, "upper_mark_eV": -3.4}}, "states_at_the_fermi_level_per_eV_per_atom": 0.77, "mean_states_per_eV_per_atom_in_ranges_from_the_fermi_level": {"−1.5 to 0 eV": 0.95, "−0.3 to 0 eV": 0.8, "0 to 0.3 eV": 0.74, "0 to 1.5 eV": 0.57}, "shares_at_the_fermi_level_percent": {"Nb 4d": 64, "Ir 5d": 21, "Au 5d": 2, "the rest": 14}, "states_at_the_fermi_level_per_eV_per_atom_of_its_element": {"Nb 4d": 0.98, "Ir 5d": 0.4, "Au 5d": 0.14}}, "structure": {"cell": {"a": 2.858, "c": 19.777}, "sites": [["Nb", "1a", 0, 0, 0], ["Nb", "2g", 0, 0, 0.1958], ["Nb", "2g", 0, 0, 0.3902], ["Ir", "2h", 0.5, 0.5, 0.0972], ["Ir", "2h", 0.5, 0.5, 0.2946], ["Au", "1d", 0.5, 0.5, 0.5]], "relaxed_in": "r²SCAN", "starting_structure": "a calculated one from the Alexandria database"}, "ground_state": {"method": "r²SCAN", "program": "our DFT code", "energy_above_hull_meV_per_atom": 9, "magnetic_order": "none"}, "notes_on_the_results": {"notes": ["Within 1.5 eV of the Fermi level the density of states, per eV and atom and averaged over about 0.1 eV, is highest (1.12) at −0.90 eV. Within 1.5 eV of the Fermi level it is lowest (0.38) at +1.15 eV."]}, "run_times": {"this_property": ["Our DFT code, r²SCAN single point with density of states (10 atoms, 432 k-points, 2,116-point k-mesh for the density of states): 35 s on 16 vCPUs (Intel Xeon)."]}}